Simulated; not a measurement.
{"formula": "Ba3MnTa2O9", "space_group": "P-3m1", "property": "infrared spectrum", "method": {"name": "r²SCAN+U (U = 1.7 eV on Mn), from the harmonic vibrations at Γ and the Born charges, with those charges from Berry phases, and with the electronic permittivity in HSE06", "program": "dft", "known_error": "In our tests of r²SCAN on 200 measured infrared and Raman lines of 41 crystals, half of the frequencies were within 1.6% and nine in ten within 7%, soft ones worst, but no intensity was compared with a measurement; none of those tests was on a magnet."}, "notes": ["By symmetry, the optical modes are 4A1g + 5Eg, seen in Raman spectra alone; 7A2u + 9Eu, seen in infrared spectra alone; and 2A1u + A2g, seen in neither.", "Only a few kinds of bond are examined in naming a mode's motion, so it may also stretch others.", "The magnetic order has less symmetry than the atoms, and the modes are averaged over its domains, so any splitting that it causes is left out.", "The lines are at their harmonic, transverse frequencies. Stability away from Γ wasn't calculated. Intensities are areas, averaged over directions and for a mole of the formula as it's written. A relative one has the largest as 100, and is null where symmetry forbids the line. Brackets give the direction of the field that is absorbed. Only the main shares of the kinetic energy are given.", "The values leave out spin–orbit coupling.", "The remaining notes are on the crystal's structure and ground state.", "In our tests on oxides of divalent Mn or Ni, the gap in r²SCAN with a U was mostly too narrow, by up to 1.8 eV.", "r²SCAN+U can choose the wrong magnetic order, or give one to a crystal that really has none."], "caution": "Some of these results are doubtful; see the notes after them.", "values": {"infrared_active_lines": 16, "strongest_line_cm-1": 178, "its_intensity_km_per_mol": 5513, "total_intensity_km_per_mol": 16890, "highest_polar_longitudinal_frequency_cm-1": 816, "lines": [{"frequency_cm-1": 94, "symmetry": "A2u (∥ c)", "relative_intensity": 0, "raman_active": false, "kinetic_energy": "Ba 92%"}, {"frequency_cm-1": 95, "symmetry": "Eg", "relative_intensity": null, "raman_active": true, "kinetic_energy": "Ba 86%"}, {"frequency_cm-1": 96, "symmetry": "A1g", "relative_intensity": null, "raman_active": true, "kinetic_energy": "Ba 89%"}, {"frequency_cm-1": 102, "symmetry": "Eu (⊥ c)", "relative_intensity": 3, "raman_active": false, "kinetic_energy": "Ba 87%"}, {"frequency_cm-1": 119, "symmetry": "A2u (∥ c)", "relative_intensity": 9, "raman_active": false, "kinetic_energy": "Ba 58%, Ta 22%, O 18%"}, {"frequency_cm-1": 123, "symmetry": "Eu (⊥ c)", "relative_intensity": 21, "raman_active": false, "kinetic_energy": "Ba 64%, O 19%"}, {"frequency_cm-1": 130, "symmetry": "A1u", "relative_intensity": null, "raman_active": false, "kinetic_energy": "O 100%"}, {"frequency_cm-1": 141, "symmetry": "Eg", "relative_intensity": null, "raman_active": true, "kinetic_energy": "O 50%, Ta 38%"}, {"frequency_cm-1": 146, "symmetry": "Eu (⊥ c)", "relative_intensity": 0, "raman_active": false, "kinetic_energy": "O 93%"}, {"frequency_cm-1": 151, "symmetry": "A2g", "relative_intensity": null, "raman_active": false, "kinetic_energy": "O 100%"}, {"frequency_cm-1": 178, "symmetry": "Eu (⊥ c)", "relative_intensity": 100, "raman_active": false, "kinetic_energy": "O 55%, Mn 33%"}, {"frequency_cm-1": 197, "symmetry": "A2u (∥ c)", "relative_intensity": 27, "raman_active": false, "kinetic_energy": "Mn 75%, O 23%"}, {"frequency_cm-1": 205, "symmetry": "A1g", "relative_intensity": null, "raman_active": true, "kinetic_energy": "Ta 81%"}, {"frequency_cm-1": 219, "symmetry": "Eu (⊥ c)", "relative_intensity": 8, "raman_active": false, "kinetic_energy": "Mn 50%, O 31%, Ta 17%"}, {"frequency_cm-1": 243, "symmetry": "Eu (⊥ c)", "relative_intensity": 17, "raman_active": false, "kinetic_energy": "O 88%"}, {"frequency_cm-1": 246, "symmetry": "Eg", "relative_intensity": null, "raman_active": true, "kinetic_energy": "O 55%, Ta 43%"}, {"frequency_cm-1": 249, "symmetry": "A1u", "relative_intensity": null, "raman_active": false, "kinetic_energy": "O 100%"}, {"frequency_cm-1": 272, "symmetry": "A2u (∥ c)", "relative_intensity": 28, "raman_active": false, "kinetic_energy": "O 48%, Ta 33%"}, {"frequency_cm-1": 359, "symmetry": "Eg", "relative_intensity": null, "raman_active": true, "kinetic_energy": "O 96%"}, {"frequency_cm-1": 401, "symmetry": "Eu (⊥ c)", "relative_intensity": 0, "raman_active": false, "kinetic_energy": "O 100%"}, {"frequency_cm-1": 411, "symmetry": "A1g", "relative_intensity": null, "raman_active": true, "kinetic_energy": "O 93%"}, {"frequency_cm-1": 419, "symmetry": "A2u (∥ c)", "relative_intensity": 0, "raman_active": false, "kinetic_energy": "O 99%"}, {"frequency_cm-1": 512, "symmetry": "Eu (⊥ c)", "relative_intensity": 28, "raman_active": false, "kinetic_energy": "O 100%", "motion": "stretches Ta–O"}, {"frequency_cm-1": 554, "symmetry": "A2u (∥ c)", "relative_intensity": 31, "raman_active": false, "kinetic_energy": "O 97%", "motion": "stretches Ta–O"}, {"frequency_cm-1": 572, "symmetry": "Eg", "relative_intensity": null, "raman_active": true, "kinetic_energy": "O 96%", "motion": "stretches Ta–O"}, {"frequency_cm-1": 614, "symmetry": "Eu (⊥ c)", "relative_intensity": 33, "raman_active": false, "kinetic_energy": "O 97%", "motion": "stretches Ta–O"}, {"frequency_cm-1": 798, "symmetry": "A1g", "relative_intensity": null, "raman_active": true, "kinetic_energy": "O 97%", "motion": "stretches Ta–O"}, {"frequency_cm-1": 814, "symmetry": "A2u (∥ c)", "relative_intensity": 0, "raman_active": false, "kinetic_energy": "O 100%", "motion": "stretches Ta–O"}]}, "structure": {"cell": {"a": 5.827, "c": 7.175}, "sites": [["Ba", "1a", 0, 0, 0], ["Ba", "2d", "1/3", "2/3", 0.3375], ["Mn", "1b", 0, 0, 0.5], ["Ta", "2d", "1/3", "2/3", 0.8272], ["O", "3e", 0.5, 0, 0], ["O", "6i", 0.1741, 0.8259, 0.68]], "relaxed_in": "r²SCAN+U (U = 1.7 eV on Mn)", "starting_structure": "a calculated one from the Materials Project"}, "ground_state": {"method": "r²SCAN+U", "program": "dft", "energy_above_hull_meV_per_atom": 0, "magnetic_order": "antiferromagnetic"}, "notes_on_the_results": {"notes": ["Those differ slightly, which adds to the error of any difference between the runs, and can by itself fail a check.", "The field's k-mesh was a little too coarse. So HSE06's response is corrected by half of the change that PBEsol+U shows from that mesh to a converged one, since HSE06's electronic permittivity changed by about that share in our tests. Uncorrected, the mean electronic permittivity is 4.23. In our tests HSE06's electronic permittivity was 5% below the measured one in MnO, and 7 to 25% below PBEsol+U's in four oxides.", "The Born charges, as means over directions and each element's atoms, are 2.78 for Ba, 2.93 for Mn, 6.63 for Ta and −2.72 for O. A line's dipole needn't follow from the mean Born charges, since their principal values run from −5.10 to −1.84 for O."]}, "run_times": {"this_property": ["r²SCAN+U finite-difference Γ-point phonons with their ground state (30 atoms, 36 k-points, spin-polarised): 7.2 min on 16 vCPUs (AMD EPYC).", "r²SCAN+U single point with Berry-phase polarisation, 28 runs (30 atoms, 60 k-points, spin-polarised): 15 to 50 s each on 16 vCPUs (AMD EPYC), summing to 18 min.", "HSE06 single point (30 atoms, 12 k-points, spin-polarised): 23 s on 16 vCPUs (AMD EPYC).", "HSE06 DFPT permittivity and Born charges with their ground state (30 atoms, 12 k-points, spin-polarised): 35 min on 32 vCPUs (AMD EPYC).", "PBEsol+U single point (30 atoms, 24 k-points, spin-polarised): 24 s on 4 vCPUs (AMD EPYC).", "PBEsol+U single point (30 atoms, 90 k-points, spin-polarised): 17 s on 16 vCPUs (AMD EPYC).", "PBEsol+U single point with band energies, 3 runs (30 atoms, 90 k-points, spin-polarised): from 25 s (bands at 20 k-points) to 49 s (bands at 73 k-points) on 16 vCPUs (AMD EPYC), summing to 1.7 min.", "PBEsol+U DFPT permittivity and Born charges with their ground state (30 atoms, 12 k-points, spin-polarised): 2.3 min on 16 vCPUs (AMD EPYC).", "PBEsol+U DFPT permittivity and Born charges with their ground state (30 atoms, 36 k-points, further k-points of its own for the field's response, spin-polarised): 91 s on 16 vCPUs (AMD EPYC).", "Together these used 27 vCPU-hours."]}}